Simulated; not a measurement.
{"formula": "LiFeInF6", "space_group": "P4_2nm", "property": "altermagnetism and spin splitting", "method": {"name": "r²SCAN+U (U = 2.5 eV on Fe)", "program": "dft", "known_error": "Its classing of a given order agreed with a second analysis for all 137 antiferromagnets in our tests, so it is as sure as the calculated order and structure."}, "notes": ["These values belong to the calculated collinear order, which may well not be the real one, and another order would have others.", "In the calculated order, spins are opposed in half of the Fe–Fe pairs at 4.76 Å and in half at 5.89 Å. The real crystal's pattern can be another.", "The remaining notes are on the crystal's structure and ground state.", "In our tests on five chlorides and bromides, the gap in r²SCAN with a U was up to 1.5 eV too narrow. We have tested no fluoride, whose gap may be several eV too narrow.", "r²SCAN+U can choose the wrong magnetic order, or give one to a crystal that really has none."], "caution": "The crystal's structure or ground state is in some doubt; see the notes after the results.", "values": {"is_altermagnet": false, "largest_spin_moment_within_a_sphere_μB": 3.47, "best_other_order_less_best_altermagnet_meV_per_magnetic_atom": -0.6}, "structure": {"cell": {"a": 4.762, "c": 9.668}, "sites": [["Li", "2a", 0, 0, 0], ["Fe", "2a", 0, 0, 0.3302], ["In", "2a", 0, 0, 0.6626], ["F", "4c", 0.1934, 0.1934, 0.1602], ["F", "4c", 0.2006, 0.2006, 0.498], ["F", "4c", 0.1997, 0.1997, 0.8291]], "relaxed_in": "r²SCAN+U (U = 2.5 eV on Fe)", "starting_structure": "a calculated one from the Alexandria database"}, "ground_state": {"method": "r²SCAN+U", "program": "dft", "energy_above_hull_meV_per_atom": 10, "magnetic_order": "antiferromagnetic", "kind_of_order_is_decided_in_this_method": false}, "notes_on_the_results": {"notes": ["It isn't an altermagnet, since a translation takes one spin's atoms to the other's, which makes the two spins' bands the same at every k-point. Of the orders that were searched, the best altermagnet lies 0.6 meV per Fe higher. That compares the best order of each sort on the structure and k-points of the search's rougher runs, and so leaves out what each gains by relaxing.", "The remaining notes are on the crystal's structure and ground state.", "The magnetic order is undecided, since the lowest states are too close to rank with confidence.", "The gap depends on the order: in r²SCAN+U and on the same k-points, another state, with a net moment of 4.0 μB per formula unit, has a gap that is 0.12 eV narrower."]}}